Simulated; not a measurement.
{"formula": "Ba2PdAuBi2", "space_group": "P-6m2", "property": "optical response and colour of a metal", "method": {"name": "r²SCAN+rVV10", "program": "dft", "known_error": "In our tests on 21 metals, its reflectance near 633 nm missed the measured one by 4 percentage points in the median, but by 19 to 28 in copper, TiN and AuAl₂, and in an earlier test by 38 in VN."}, "notes": ["The spectrum is that of independent particles, without local fields or spin–orbit coupling. The free electrons' damping isn't calculated, but taken as 0.1 eV. The transitions between bands are smeared by 0.1 eV, and their lifetimes, which would smooth peaks and dips, are left out.", "A reflectance is a flat surface's at normal incidence, and the colour is that of its mirror reflection in daylight. They and ε are means over polarisations. The film is free-standing and has that mean ε, and the sunlight is AM1.5G. The sphere is far smaller than the wavelength, and a value for a range is a mean over photon energy.", "The lowest plasmon is taken as the first energy at which ε₁ rises through zero with an ε₂ under 2, or under 5 if that zero is sharp. The strongest peak of energy loss can lie far higher. Over 8 eV ε₁ often grazes zero, so the plasmon can be many eV wide, and another zero could have counted. Its energy hasn't been tested against measurement."], "values": {"unscreened_plasma_energy_of_free_electrons_eV": 2.9, "least_unscreened_plasma_energy_over_polarisations_eV": 0.29, "polarisation_of_plasmon_and_onset": "across c", "lowest_plasmon_eV": 10.25, "interband_onset_eV": null, "reflectance_percent": {"450 nm": 39, "550 nm": 45, "633 nm": 49, "650 nm": 49}, "permittivity_at_633_nm": {"ε1": 1.4, "ε2": 15}, "interband_ε2": {"0.5 eV": 0.87, "0.75 eV": 12, "1 eV": 16, "1.25 eV": 9.1, "1.5 eV": 10, "2 eV": 13, "3 eV": 8.5, "5 eV": 5.9}, "colour_CIELAB": {"L*": 73, "a*": 0, "b*": 7, "C*": 7}, "sunlight_absorbed_by_an_opaque_piece_percent": 57, "daylight_through_a_10_nm_film_percent": 37, "width_of_hyperbolic_range_eV": 0.24, "absorption_of_a_small_sphere_in_water_um2_per_um3": {"400 to 700 nm": 19, "700 to 1350 nm": 5.3}, "mean_interband_ε2_from_800_to_2500_nm": 11}, "structure": {"cell": {"a": 4.789, "c": 9.634}, "sites": [["Ba", "2g", 0, 0, 0.2429], ["Pd", "1c", "1/3", "2/3", 0], ["Au", "1f", "2/3", "1/3", 0.5], ["Bi", "1d", "1/3", "2/3", 0.5], ["Bi", "1e", "2/3", "1/3", 0]], "relaxed_in": "r²SCAN+rVV10", "starting_structure": "a calculated one from the Open Quantum Materials Database"}, "ground_state": {"method": "r²SCAN+rVV10", "program": "dft", "energy_above_hull_meV_per_atom": 0, "magnetic_order": "none"}, "notes_on_the_results": {"notes": ["The free electrons' plasma energy is 2.90 eV (3.5 across c and 0.3 along c). The plasmon is given for light polarised across c, where the crystal conducts best. That polarisation's ε₁ first rises through zero at 0.61 eV, but with an ε₂ of 12 that is too damped to count as a plasmon. The lowest zero that is sharp, or has little loss, is the plasmon at 10.25 eV.", "Up to 8 eV, the mean ε₂ of the transitions between bands has local peaks of 20 at 0.9 eV and 19 at 1.8 eV. For light polarised across c, the ε₂ of the transitions between bands is already over 1 at 0.3 eV, the lowest energy that is looked at, so no onset is given. A clear window, in which it stays under 1 just above the plasmon, is looked for only where the plasmon lies under 5 eV.", "At 633 nm, by axis, ε is −3.6 + 19i across c and 11 + 6.3i along c. Depending on the polarisation, it reflects 57% across c and 33% along c, a contrast of 23 points by the unrounded values.", "The absorption of a small sphere of it in water has no strong, clear peak between 0.5 and 5 eV, but rises to 65 μm² per μm³ by 5 eV. The sphere's plasmon needs ε₁ near −3.5 and a small ε₂.", "From 0.3 eV, the lowest energy that is looked at, to 0.54 eV the crystal is hyperbolic: ε₁ is negative for one polarisation and positive for another, and in both larger in size than ε₂. The loss matters least at 0.40 eV, where ε is −50 + 19i across c and 11 + 0.29i along c. Its upper end is set by the negative ε₁, and just beyond it ε is −9.5 + 10i across c.", "The remaining notes are on the crystal's structure and ground state.", "Spin–orbit coupling takes the ground state's density of states at the Fermi level from 0.25 to 0.40 per eV per atom."]}, "run_times": {"this_property": ["r²SCAN+rVV10 single point with independent-particle optics (6 atoms, 405 k-points, 67 empty bands, k·p interpolation between the k-points): 11 min on 4 vCPUs (AMD EPYC)."]}}